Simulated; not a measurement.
{"formula": "Zr5AlSb3", "space_group": "P6_3/mcm", "property": "surface energy and work function", "of": {"face": "(0 0 0 1)", "terminations": ["Zr3Sb3, with Zr2Al at 1.46 Å beneath it as cut", "Zr2Al, with Zr3Sb3 at 1.46 Å beneath it as cut"]}, "method": {"name": "r²SCAN on a slab", "program": "dft", "known_error": "In our r²SCAN tests, work functions were 0.2 eV too low on average and up to 0.7 (37 faces of 16 crystals), and five elements' mean surface energies within 21% of measurement; compounds' are untested."}, "notes": ["The surface stress is rough: in our test on one face of a metal, it went from 0.8 to 1.9 N/m with the mesh and the thickness.", "The cut breaks 21.4 Zr–Zr (2.92 to 3.75 Å), 18.3 Zr–Sb (3.06 to 3.09 Å), 4.6 Zr–Al (2.77 Å) and 1.5 Al–Al (2.92 Å) bonds per nm², for the two new faces together.", "The slab's two sides differ, so its energy and stress are their means, and any pair of numbers is in the order of the terminations.", "The slab is bare and stoichiometric. A learned potential (PET-OMat) chose its cut and starting positions, from which r²SCAN relaxed it, with its middle held. A reconstruction may have been missed, and no other thickness was tried.", "The values leave out spin–orbit coupling."], "structure": {"cell": {"a": 8.691, "c": 5.842}, "sites": [["Zr", "4d", "1/3", "2/3", 0], ["Zr", "6g", 0.2702, 0, 0.25], ["Al", "2b", 0, 0, 0], ["Sb", "6g", 0.6124, 0, 0.25]], "relaxed_in": "r²SCAN", "starting_structure": "a calculated one from the Materials Project", "slab": {"atoms": 36, "thickness_A": 11.7, "surface_cell": {"a": 8.69, "b": 8.69, "gamma": 120.0}}}, "values": {"mean_surface_energy_J_per_m2": 1.54, "work_function_eV": [3.74, 3.36], "mean_tensile_surface_stress_averaged_over_directions_N_per_m": 1.8, "outer_atoms_move_out_from_slab_middle_A": [{"Zr": -0.2, "Sb": 0.09}, {"Zr": -0.14, "Al": 0.04}]}, "ground_state": {"method": "r²SCAN", "program": "dft", "energy_above_hull_meV_per_atom": 0, "magnetic_order": "none"}, "notes_on_the_results": {"notes": ["Another cut of this face gives 1.48 J/m²."]}, "run_times": {"this_property": ["The learned potential PET-OMat, first guess at the structure, which DFT may not use (18 atoms): 11 s on 4 vCPUs (Intel Xeon).", "The learned potential PET-OMat, screening and relaxations of candidate slabs, 4 runs: from 68 s (at most 166 atoms, 1 face) to 3.2 min (at most 112 atoms, 12 faces) on 16 vCPUs, summing to 7.3 min.", "r²SCAN relaxation in a fixed cell, 2 runs (cell with vacuum): 4 s (36 atoms, 35 k-points, 4 steps) and 10 s (72 atoms, 15 k-points, 10 steps) on one H100 GPU.", "r²SCAN single point, 3 runs: from 1.9 min (36 atoms, 70 k-points, cell with vacuum) to 3.0 min (36 atoms, 336 k-points) on 4 vCPUs, summing to 6.9 min.", "r²SCAN single point (72 atoms, 28 k-points, cell with vacuum): 6 s on one H100 GPU.", "r²SCAN relaxation in a fixed cell, 4 runs (cell with vacuum): from 40 s (36 atoms, 25 k-points, 6 steps) to 5.2 min (108 atoms, 12 k-points, 6 steps) on 16 vCPUs, summing to 11 min.", "r²SCAN single point, 7 runs: from 16 s (18 atoms, 588 k-points) to 4.0 min (108 atoms, 24 k-points, cell with vacuum) on 16 vCPUs, summing to 14 min.", "Together these used 9.3 vCPU-hours and 21 s of an H100.", "These runs were for 6 cuts of its faces together."]}}